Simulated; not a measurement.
{"formula": "PbTcI6", "space_group": "C2/m", "property": "magnetocrystalline anisotropy and orbital moments", "method": {"name": "r²SCAN with spin–orbit coupling, in the projected form, by second variation", "program": "dft", "known_error": "On insulators with first-row d³ or high-spin d⁵ ions in our tests, it missed the measured anisotropy by up to 0.35 meV per magnetic atom. On eight of those in the DFT code, second variation missed by up to 0.13 meV, which was half of that crystal's measured value, and gave the wrong sign for one with a tiny anisotropy. r²SCAN has no unique form for spins that can tilt. On 60 random magnets with small cells, in the DFT code but with older PAW data and coarser k-meshes, the spin–orbit part in its multicollinear form, which we trust less, differed from the projected form's by a median of 21%, and had the other sign for 6. In the projected form, second variation came within 10% of self-consistent runs for 56 of the 58 of those that had both."}, "notes": ["With so heavy an element, second variation can be a third off a self-consistent result.", "With 4d and 5d ions we have set three insulators against measurements, whose sizes are uncertain by a factor of two or three. For SrRu₂O₆ and NaOsO₃ r²SCAN gave the measured easy axis, but a smaller size, by up to about five times, or fifteen with canting left out. For (NH₄)₂ReF₆, with rubidium standing in for its ammonium, it gave about twice the size that a powder's susceptibility suggests, and the other sign.", "The anisotropy is for 0 K, and includes the dipolar energy. We haven't tested the orbital moments against measurements.", "An element's sites are numbered as they come in the structure.", "The remaining notes are on the crystal's structure and ground state.", "Without a U, the gap in r²SCAN+rVV10 of a compound with moments on an open d shell can be several times too narrow.", "With spin–orbit coupling a gap in r²SCAN+rVV10 is usually too narrow, so it needn't be nearer the real one than the gap without.", "r²SCAN+rVV10 can choose the wrong magnetic order, or give one to a crystal that really has none."], "caution": "The crystal's structure or ground state is in some doubt; see the notes after the results.", "structure": {"cell": {"a": 9.004, "b": 11.116, "c": 7.774, "beta": 113.75}, "sites": [["Pb", "2a", 0, 0, 0], ["Tc", "2c", 0, 0, 0.5], ["I", "4i", 0.2725, 0, 0.4267], ["I", "8j", 0.133, 0.1759, 0.7661]], "relaxed_in": "r²SCAN+rVV10", "starting_structure": "a calculated one from the Alexandria database"}, "values": {"anisotropy_constant_MJ_per_m3": 1.51, "anisotropy_energy_meV_per_magnetic_atom": 3.4, "easy_axis": "[0.06 0 1]", "hard_axis": "[1 0 0.40]", "direction_is_clear_of_the_known_error": true, "orbital_moments_μB": {"spins along [0.06 0 1]": {"Tc": 0.129, "I1": 0.0}, "spins along b": {"Tc": 0.085, "I1": -0.006}}}, "ground_state": {"method": "r²SCAN+rVV10", "program": "dft", "energy_above_hull_meV_per_atom": 68, "magnetic_order": "antiferromagnetic"}, "notes_on_the_results": {"notes": ["In the calculated order, spins are opposed in all of the Tc–Tc pairs at 7.15 Å and in all at 7.77 Å. The real crystal's pattern can be another.", "Spin–orbit coupling is added to the collinear state by second variation. In r²SCAN the spin moments within atomic spheres are Tc ±2.28 μB. Without spin–orbit coupling, and on a rough k-mesh, the gap is about 1.2 eV.", "The easiest direction is [0.06 0 1]. Spins along b cost 3.36 meV per magnetic atom more, and along [1 0 0.40], the hardest, 3.58. The barrier between the first two is K = 1.51 MJ/m³.", "In meV per magnetic atom, the energy along b less that along [0.06 0 1] is made of +3.36 from spin–orbit coupling in second variation and +0.00 from the dipolar fields between the atoms (without a sample's shape). Half the change in each element's spin–orbit energy is Pb −0.30, Tc +0.31, I +3.14. That splits what two elements cause together equally between them, and would add up to the first part if second order were exact.", "Orbital moments are means over a site's atoms, projected on orthogonalised (Löwdin) atomic orbitals, in second variation, and positive where parallel to the atom's spin.", "The dipolar part is summed over the spin density of the run without spin–orbit coupling. It leaves out each atom's field on itself, taking an atom to be all the points that lie nearest to it.", "In its projected form, r²SCAN sees the spin density only along the direction that is being tested, so a tilt of the spins away from that direction has no exchange field.", "The finest k-mesh has 144 points, with a smearing of 0.05 eV. The directions are compared by their free energies at that smearing. The PAW data and the cutoff, of 528 eV, are the defaults of the DFT code.", "The remaining notes are on the crystal's structure and ground state.", "The ground state's band edges weren't searched for again with spin–orbit coupling, so its gap with that may be too wide."]}, "run_times": {"this_property": ["r²SCAN single point (16 atoms, 18 k-points, spin-polarised): 33 s on 8 vCPUs (Intel Xeon).", "NumPy and SciPy, dipolar sum over the spin density: 9 s on 8 vCPUs (Intel Xeon).", "r²SCAN single point with force-theorem magnetic anisotropy, continued from the converged state, 2 runs (16 atoms, 18 k-points, spin-polarised): 61 s and 3.3 min (144-point k-mesh for the non-self-consistent bands) on 8 vCPUs (Intel Xeon).", "Together these used 40 vCPU-minutes."]}}